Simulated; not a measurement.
{"formula": "RbSn2(PO4)3", "space_group": "R-3", "property": "point defect", "of": {"defect": "O vacancy", "site": ["O", "18f", 0.0299, 0.8265, 0.0955]}, "method": {"name": "DD-RSH-CAM supercell at one k-point, with the atoms held where r²SCAN left them after a search in PBEsol, and corrected for its size", "program": "VASP 6.6.1, with our DFT code for the band gap and the permittivities, and pydefect 0.10.1 for the correction", "known_error": "Seven anion vacancies' levels were 0.2 eV from measured ones on average."}, "notes": ["Only the nearest neighbours are listed, so longer bonds may be left out.", "The remaining notes are on the crystal's structure and ground state.", "The gap in r²SCAN is typically 20 to 30% too narrow, by our tests."], "caution": "Some of these results are doubtful; see the notes after them.", "values": {"host_band_gap_eV": 8.32, "stable_charges": [2, 0, -2], "further_charges_may_be_stable": true, "transition_levels": [{"charges": "+2/0", "above_valence_band_eV": 4.86, "below_conduction_band_eV": 3.46}, {"charges": "0/-2", "above_valence_band_eV": 7.07, "below_conduction_band_eV": 1.25}]}, "structure": {"cell": {"a": 8.332, "c": 24.115}, "sites": [["Rb", "3a", 0, 0, 0], ["Rb", "3b", 0, 0, 0.5], ["Sn", "6c", 0, 0, 0.1493], ["Sn", "6c", 0, 0, 0.3443], ["P", "18f", 0.0017, 0.2894, 0.2505], ["O", "18f", 0.0299, 0.8265, 0.0955], ["O", "18f", 0.0392, 0.2174, 0.1965], ["O", "18f", 0.0743, 0.8557, 0.3964], ["O", "18f", 0.0896, 0.8593, 0.7042]], "relaxed_in": "r²SCAN", "starting_structure": "a measured one from the Crystallography Open Database"}, "ground_state": {"method": "r²SCAN", "program": "our DFT code", "energy_above_hull_meV_per_atom": 0, "magnetic_order": "none"}, "notes_on_the_results": {"notes": ["Charges from +2 to −2 were calculated, in a supercell of 108 atoms whose images lie 9.4 Å apart. There, at one mean-value k-point, away from Γ, VASP relaxed twelve defect structures with PBEsol, and then, with r²SCAN, the best at each charge that the defect held. A relaxation stops, often at its first step in the second functional, once it is predicted to gain under 4 meV more in the first or 8 meV in the second, and that gain is counted. One that runs out of steps may have up to 50 meV left. The size correction (after Kumagai and Oba) uses a static permittivity of 6.7. Of three sites it is on the one that is lowest at a charge of +2, by 1.39 and 1.79 eV in PBEsol. Its other charges were started only there, and on another site its levels may differ. Of the four sites that O has, only three were calculated.", "VASP then ran DD-RSH-CAM on five of the defect's structures and on the perfect cell, with the atoms held. Those are the states that were stable in r²SCAN or might become so, and the hybrid hasn't tested any other charge. The valence-band top is the perfect cell's highest level, moved by r²SCAN's step from its k-point to the true top, and the gap of 8.3 eV is DD-RSH-CAM's by our DFT code. These values leave out spin–orbit coupling, which hardly changes the ground state's gap. DD-RSH-CAM's share of exact exchange falls from 100% at short range to 36% at long range, which is the inverse of the crystal's electronic permittivity, and is half way between at 0.3 Å.", "As the Fermi level rises through the gap, the defect's charge goes from +2 to 0, then −2. (+2/0) lies 4.86 eV above the valence-band top and 3.46 eV below the conduction-band bottom. It takes more than one electron at once (negative U), and there the charge +1 lies 0.56 eV higher. (0/−2) lies 7.07 eV above the valence-band top and 1.25 eV below the conduction-band bottom. It takes more than one electron at once, but there the charge −1 lies 0.01 eV higher, so near that a negative U isn't shown.", "Counting from the valence-band top, the study from r²SCAN's energies, in HSE06's gap of 5.7 eV, has (+2/0) at 2.91 eV; (0/−1) at 5.12 eV; (−1/−2) at 5.19 eV. That puts (+2/0) 2.79 eV, (0/−1) 0.59 eV and (−1/−2) 0.51 eV below HSE06's conduction-band bottom.", "At a charge of +2, one P atom nearby moves 1.1 Å away from the site, and then has 4 O at 1.49 to 1.68 Å. At a charge of 0, its nearest P (at first 1.53 Å away) moves about 0.25 Å inwards. At a charge of −2, its nearest P (at first 1.53 Å away) moves about 0.1 Å inwards.", "At a charge of +2, DD-RSH-CAM leaves a force of 0.9 eV/Å, net of any in the perfect cell, on an atom, so that state might gain up to some tenths of an eV by relaxing.", "In the study in r²SCAN, the last electron at a charge of −2 is bound hardly more deeply, if at all, than one that traps itself in the perfect crystal, which gains 0.64 eV with its self-interaction avoided. So it may belong or pass to the host, and that charge may not be stable. In our tests on nine oxides of Zn, Cd or main-group metals, DD-RSH-CAM's gap was always wider than the measured one, by 0.7 eV on average. So this gap may be too wide, and levels may lie nearer one edge or both than is given."]}, "run_times": {"this_property": ["Our DFT code, r²SCAN DFPT permittivity and Born charges with their ground state (36 atoms, 25 k-points, further k-points of its own for the field's response): 18 s on 16 vCPUs (AMD EPYC).", "Our DFT code, RPA@r²SCAN dielectric matrix at one q-point with its ground state (36 atoms, 1 k-point, 2,016 empty bands, 150 eV screening cutoff): 42 s on 16 vCPUs (AMD EPYC).", "Our DFT code, DD-RSH-CAM single point (36 atoms, 16 k-points): 67 s on 16 vCPUs (AMD EPYC).", "Our DFT code, r²SCAN single point (36 atoms, 25 k-points): 11 s on 4 vCPUs (AMD EPYC).", "Our DFT code, HSE06 single point (36 atoms, 16 k-points): 59 s on 16 vCPUs (AMD EPYC).", "Our DFT code, r²SCAN single point with band energies (36 atoms, 50 k-points, bands at 4 k-points): 9 s on 16 vCPUs (AMD EPYC).", "Our DFT code, r²SCAN DFPT Γ-point phonons, permittivity and Born charges with their ground state (36 atoms, 25 k-points, further k-points of its own for the field's response): 83 s on 16 vCPUs (AMD EPYC).", "pydefect, finite-size charge corrections, 18 runs: 2 to 4 s each on 4 vCPUs (AMD EPYC), summing to 54 s.", "Its runs, timed or not, include those on the perfect crystal, and the semilocal search for the defect's structures."]}}